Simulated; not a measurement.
{"material": "amorphous Si₈₂Y₁₈ oxynitride with 39% N", "nominal_atomic_percent": {"N": 23.99, "O": 37.52, "Si": 31.56, "Y": 6.93}, "how_its_cells_were_made": "The learned potential PET-MAD-S 1.6 cooled 6 melts of about 101 atoms (starting temperature 3600 to 4300 K) at 79 to 95 K/ps, with its pressure corrected to DFT's, to 45% of their starting temperature, and then to 300 K in a few ps. VASP, in r²SCAN+rVV10 without spin, then relaxed each glass's atoms and volume at 0 K. Springs kept the hot anions from pairing. So fast a quench leaves more disorder than a real glass has, and the composition may really crystallise or unmix.", "cell": "Number 6 of 6. One cell's values scatter about the glass's.", "atoms_in_the_cell": {"N": 25, "O": 39, "Si": 33, "Y": 7}, "structure": {"method": "A learned potential's quench, last relaxed in r²SCAN+rVV10 by our DFT code.", "cubic_cell_side_angstrom": 11.027, "positions_angstrom": {"N": [[4.2, 3.44, 2.74], [7.84, 2.26, 5.11], [2.46, 7.94, 10.96], [1.66, 3.29, 1.2], [5.01, 6.32, 6.56], [4.88, 9.29, 0.2], [8.19, 2.54, 10.78], [6.15, 4.47, 9.28], [4.36, 8.27, 8.57], [8.79, 5.05, 6.0], [7.3, 0.38, 7.21], [3.12, 5.57, 1.87], [1.65, 0.89, 7.83], [5.68, 9.1, 6.58], [5.2, 9.62, 2.89], [7.65, 3.15, 7.45], [6.93, 10.6, 4.6], [9.64, 8.5, 3.78], [10.46, 7.2, 6.3], [9.27, 6.72, 1.64], [10.38, 1.45, 1.01], [8.61, 9.26, 6.37], [6.11, 1.61, 9.44], [0.92, 7.36, 1.89], [6.84, 9.86, 9.28]], "O": [[1.63, 4.12, 3.68], [2.66, 9.73, 1.9], [9.73, 7.64, 9.87], [2.25, 6.63, 6.9], [3.0, 4.24, 6.06], [6.34, 4.49, 5.07], [2.73, 9.67, 6.85], [10.57, 2.13, 9.36], [4.14, 0.76, 1.55], [3.88, 4.03, 10.73], [1.35, 2.31, 5.53], [7.63, 8.55, 0.54], [7.12, 7.23, 8.06], [4.18, 0.31, 5.09], [9.71, 10.66, 10.16], [0.22, 9.75, 1.03], [1.93, 2.97, 9.46], [4.98, 2.83, 7.35], [0.38, 4.69, 5.94], [4.62, 0.04, 7.99], [4.52, 5.92, 4.0], [10.07, 4.15, 11.03], [9.3, 3.36, 2.56], [5.82, 1.34, 3.37], [10.53, 5.95, 3.83], [10.63, 1.43, 3.86], [1.24, 0.48, 10.44], [8.36, 0.9, 2.75], [6.83, 0.09, 0.61], [3.58, 5.19, 8.53], [7.89, 6.04, 10.56], [0.63, 10.77, 5.67], [4.71, 6.54, 10.49], [0.36, 9.38, 7.97], [6.81, 7.13, 4.55], [1.56, 5.44, 10.73], [6.07, 5.46, 1.9], [9.88, 1.46, 6.51], [6.07, 2.54, 1.07]], "Si": [[6.15, 3.02, 8.42], [7.38, 1.12, 3.99], [6.55, 9.67, 10.89], [0.05, 1.24, 5.4], [2.12, 6.5, 0.86], [2.25, 3.87, 10.76], [10.87, 0.04, 0.15], [10.21, 5.72, 5.48], [9.82, 2.55, 10.75], [4.66, 5.21, 2.55], [9.72, 1.78, 2.53], [6.87, 1.59, 10.96], [2.63, 3.93, 2.36], [7.13, 9.99, 6.19], [4.66, 5.07, 9.75], [5.76, 6.03, 5.04], [1.1, 1.58, 9.23], [4.94, 2.06, 2.12], [5.26, 10.75, 4.1], [8.75, 7.27, 0.12], [3.48, 5.62, 6.97], [9.63, 8.39, 5.45], [1.54, 8.83, 1.18], [8.26, 1.7, 6.71], [4.22, 10.1, 1.62], [1.3, 10.43, 7.16], [4.1, 8.06, 10.28], [6.22, 0.2, 8.54], [4.24, 9.57, 7.44], [1.6, 3.92, 5.29], [10.37, 7.31, 2.8], [5.67, 7.61, 7.52], [7.66, 3.87, 5.75]], "Y": [[7.71, 4.41, 0.95], [10.9, 4.64, 1.88], [7.32, 8.43, 3.0], [9.0, 9.38, 8.67], [3.45, 1.66, 6.63], [0.79, 7.3, 8.17], [8.06, 5.37, 8.47]]}}, "density": {"method": "The volume that VASP's r²SCAN+rVV10 gave after the learned potential's quench.", "known_error": "It was 4% from the measured density (root mean square) in 45 oxide glasses and dense films.", "g_per_cm3": 3.12}, "thermal_conductivity": {"method": "Calculated by the harmonic theory of Allen and Feldman, in r²SCAN+rVV10 without spin, by our plane-wave PAW DFT code. That relaxed the cell's atoms again at its volume, to 0.003 eV/Å, and found its force constants by perturbation theory, at 500 eV and Γ. They were interpolated to 4×4×4 wavevectors, with the long-ranged forces of the Born charges. A mode's diffusivity sums its couplings to the others by the heat flux, and we gave that sum's delta function a Gaussian's standard deviation of 1.5 meV, which is four spacings of the lower half of the modes. The modes have Bose–Einstein statistics, and the structure is frozen at every temperature. Anharmonicity, the long free paths of sound waves, any electrons' heat and a film's interfaces are left out.", "known_error": "It usually reads low, and it failed its check on films. For about 55 bulk oxide glasses at room temperature, it gave a median 0.8 of the measured value, and 0.65 to 1.1 for eight in ten. About a quarter of those were measured as diffusivities, which we multiplied by our own heat capacities. For 19 oxide and nitride films the median was 0.8 too, but that range was 0.5 to 1.6, and it predicted the changes between one laboratory's films no better than assuming none. In–Zn and In–Ga–Zn oxides read 0.45 to 0.75, and no oxide of Hf or Zr could be checked. Other temperatures are nearly unchecked, and the cold values can be much lower still, as Si₃N₄'s was at 100 K.", "at_300_k_w_per_m_k": 0.89, "along_x_y_and_z_at_300_k_w_per_m_k": [0.909, 0.911, 0.851], "by_temperature_w_per_m_k": {"100 K": 0.391, "150 K": 0.573, "200 K": 0.708, "250 K": 0.811, "300 K": 0.89, "400 K": 1.0, "500 K": 1.07, "600 K": 1.12}}, "dielectric_response": {"method": "Perturbation theory in r²SCAN+rVV10 by our DFT code, on a shifted 2×2×2 mesh, with the ions' part from the harmonic modes at Γ. One soft mode can dominate that part in a cell.", "known_error": "These weren't themselves checked against measurements. In 356 oxide cells both constants were a median 2% above those of a method in VASP, whose static constant erred by about 25% against measured oxides. That one was 1.6 to 1.8 times too high for five of nine films with much La or Zr, and only 0.4 to 0.6 of the four highest measured constants, those of Nb₂O₅, SrTa₂O₆, LaLuO₃ and a bismuth borate.", "electronic_dielectric_constant": 3.17, "static_dielectric_constant": 8.65, "mean_born_charges_e": {"N": -2.27, "O": -1.93, "Si": 3.23, "Y": 3.62}}, "run_times": ["r²SCAN+rVV10 relaxation, perturbation theory with a field and Allen–Feldman sums in our DFT code (104 atoms): 477 s on 16 vCPUs (AMD EPYC)."]}